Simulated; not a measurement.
{"formula": "Li3V2O4F2", "space_group": "P2_1/m", "property": "refractive index and optical absorption", "method": {"name": "r²SCAN+U by independent particles, moved to HSE06's gap, without excitons, local fields, phonons or spin–orbit coupling", "program": "dft", "known_error": "We have no test on magnets, and in our tests on 54 other crystals with direct gaps over 1.2 eV, it missed the refractive index measured below the gap by 3% on average."}, "notes": ["HSE06 can hold up moments and open a false gap in a compound that is really a metal, as many with one d electron or a mixed valence are.", "The onsets share the error of HSE06's gap. In our tests on seven magnetic oxides of Ti or V, HSE06's gap was 0.9 to 2.2 eV wider than the measured one.", "Coordinates of k are in the reciprocal axes of the conventional cell.", "The remaining notes are on the crystal's structure and ground state.", "In our tests on oxides, the gap in r²SCAN with a U missed measured ones by 0.5 eV on average, and was about as often too wide as too narrow.", "r²SCAN+U can choose the wrong magnetic order, or give one to a crystal that really has none."], "caution": "Some of these results are doubtful; see the notes after them.", "structure": {"cell": {"a": 5.035, "b": 5.971, "c": 7.768, "beta": 103.2}, "sites": [["Li", "2e", 0.3254, 0.25, 0.3773], ["Li", "4f", 0.2162, 0.5011, 0.6157], ["V", "2a", 0, 0, 0], ["V", "2e", 0.514, 0.25, 0.9896], ["O", "2e", 0.2224, 0.25, 0.1273], ["O", "2e", 0.7699, 0.25, 0.8632], ["O", "4f", 0.292, -0.0027, 0.864], ["F", "2d", 0.5, 0, 0.5], ["F", "2e", 0.023, 0.25, 0.4826]], "relaxed_in": "r²SCAN+U (U = 1 eV on V)", "starting_structure": "a calculated one from the Materials Project"}, "values": {"refractive_index_at_long_wavelengths": 2.02, "electronic_permittivity": 4.15, "refractive_index_at_589_nm": 2.65, "refractive_index_at_589_nm_by_polarisation": {"perpendicular to the ab plane": 1.75, "along a": 2.86, "along b": 3.35}, "birefringence_at_long_wavelengths": 0.552, "birefringence_at_589_nm": 1.594, "abbe_number": null, "onset_of_direct_absorption_at_1_per_μm_eV": 1.83, "onset_above_band_gap_eV": 0.0, "onset_of_direct_absorption_at_10_per_μm_eV": 2.12, "direct_absorption_at_589_nm_per_μm": 7.4, "efficiency_of_an_ideal_solar_cell_0.5_μm_thick_by_direct_absorption_percent": 26.4}, "ground_state": {"method": "r²SCAN+U", "program": "dft", "energy_above_hull_meV_per_atom": 79, "magnetic_order": "ferromagnetic", "kind_of_order_is_decided_in_this_method": false}, "notes_on_the_results": {"notes": ["Every transition is moved up by 1.26 eV, which makes the least direct gap 1.83 eV, as in HSE06. That is also its band gap, to within 0.02 eV.", "The transition across r²SCAN+U's least direct gap, at the zone-boundary point k = (0, 0, 0.5), is weak: its Kane energy 2|p|²/m is 0.12 eV, as a mean over polarisations. No transition at that point up to 3.0 eV higher has a mean Kane energy of 1 eV.", "Some polarisation reaches 1 per μm at 1.83 eV, and at 4.63 eV all of them do, a spread of 2.80 eV. The first polarisation lies along a and the last at 36° from c, 65° apart. In between, the strongest absorption falls back to 0.28 per μm, at 4.41 eV.", "Up to 9 eV, the mean ε₂, smoothed by 0.1 eV, has peaks of 3.2 at 2.2 eV, 2.5 at 6.1 eV and 5.3 at 8.8 eV.", "Light of 589 nm lies above the direct gap, so the index there is the real part of a complex one, which we haven't tested and which can change fast with the wavelength. The mean index doesn't rise from 656 nm to 486, where it is 2.37 and 1.90, so it has no Abbe number.", "The mean indices, the absorption, its onsets and the efficiency are from n and k averaged over the three principal polarisations, whose permittivities are the eigenvalues of the complex tensor. The electronic permittivity is the mean of those eigenvalues in the static limit, and so needn't be the mean index squared. At 589 nm the three polarisations have indices of 1.75, 2.86 and 3.35, and coefficients 4πk/λ of 0.09, 11 and 12 per μm. The onsets that are given for single polarisations are for linear ones, which needn't be these. Where the polarisations differ much, a real film or powder can be far from their mean, depending on its grains' size and orientation.", "Sunlight (AM1.5G) offers 19.0 mA/cm² above the band gap of 1.82 eV, of which a film 500 nm thick on a mirror, with no reflection at its front, absorbs 18.8. With only the radiative loss of a perfect absorber with that gap, a film's efficiency would be 26.4%. That is as uncertain as the absorption near the edge.", "The shift exceeds the gap that it corrects, so the strength of the absorption near the edge is uncertain. Where that absorption is strong, the index is uncertain too, even at long wavelengths. In a magnet one shift for all transitions is crude, and those within an ion's own shell, which colour many such crystals, are missing.", "The remaining notes are on the crystal's structure and ground state.", "The magnetic order is undecided, since the lowest states are too close to rank with confidence."]}, "run_times": {"this_property": ["HSE06 single point with band energies (22 atoms, 36 k-points, bands at 11 k-points, spin-polarised): 1.9 min on 16 vCPUs (Intel Xeon).", "r²SCAN+U single point with independent-particle optics (22 atoms, 180 k-points, 151 bands, k·p interpolation between the k-points, spin-polarised): 1.9 min on 16 vCPUs (Intel Xeon).", "r²SCAN+U single point with independent-particle optics (22 atoms, 180 k-points, 1 k-point for the optics, 48 empty bands, spin-polarised): 73 s on 16 vCPUs (Intel Xeon).", "Together these used 81 vCPU-minutes."]}}